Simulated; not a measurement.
{"formula": "YSbO4", "space_group": "I4_1/a", "property": "electric field gradients and quadrupole couplings", "method": {"name": "r²SCAN", "program": "dft", "known_error": "In our tests on 74 crystals, 83 quadrupole couplings of various elements lay typically 10% from the measured ones, and within 25% four times in five, though small ones can be far off."}, "notes": ["The gradients are for atoms at rest. Vzz is the tensor's principal value of largest size. A coupling is the size of eQVzz/h, for the isotope's tabulated quadrupole moment Q (Stone, IAEA, INDC(NDS)-0833, 2021).", "Spin–orbit coupling is left out, which can move the gradients at and beside Sb. In our tests it moved some heavy elements' by next to nothing, and Bi's in Bi₂Se₃ by over half.", "The remaining notes are on the crystal's structure and ground state.", "The gap in r²SCAN is typically 20 to 30% too narrow, by our tests."], "caution": "The crystal's structure or ground state is in some doubt; see the notes after the results.", "values": {"sites": {"Y": {"Vzz_1e21_V_per_m2": -0.22, "asymmetry": 0.0}, "Sb": {"Vzz_1e21_V_per_m2": 8.97, "asymmetry": 0.0, "Vzz_axis": "along c", "isotope": "121Sb", "quadrupole_coupling_size_MHz": 118, "highest_NQR_line_MHz": 35.3}, "O": {"Vzz_1e21_V_per_m2": 11.5, "asymmetry": 0.04, "isotope": "17O", "quadrupole_coupling_size_MHz": 7.12, "highest_NQR_line_MHz": 2.14}}}, "structure": {"origin_choice": 2, "cell": {"a": 5.212, "c": 11.11}, "sites": [["Y", "4a", 0, 0.25, 0.125], ["Sb", "4b", 0, 0.25, 0.625], ["O", "16f", 0.1805, 0.0034, 0.2864]], "relaxed_in": "r²SCAN", "starting_structure": "a calculated one from the Alexandria database"}, "ground_state": {"method": "r²SCAN", "program": "dft", "energy_above_hull_meV_per_atom": 55, "magnetic_order": "none"}, "notes_on_the_results": {"notes": ["By Löwdin's projections, Sb's p orbital along the axis of Vzz holds 0.58 electrons, and the two across it 0.59 each on average. These counts move charge from anions to cations, so they compare only between sites with like neighbours, and to about 0.03 electron. In our tests an imbalance of under 0.2 electron followed the gradient poorly.", "The remaining notes are on the crystal's structure and ground state.", "The crystal lies 55 meV per atom above another structure of this formula, one from the Materials Project in space group P-1."]}, "run_times": {"this_property": ["r²SCAN single point with electric field gradients (12 atoms, 245 k-points): 9 s on 4 vCPUs (Intel Xeon).", "r²SCAN single point (12 atoms, 245 k-points): 14 s on 4 vCPUs (Intel Xeon).", "Together these used 92 vCPU-seconds."]}}